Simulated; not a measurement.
{"formula": "LaCoPO", "space_group": "P4/nmm", "property": "magnetic ground state among collinear orders", "method": {"name": "r²SCAN", "program": "dft", "known_error": "On metals of V to Ni other than oxides and halides in our tests, it told rightly whether a magnet has a net moment or is an antiferromagnet in 82 of 96, made strong magnets' net moments 14% too large on average, and gave moments to 13 of 22 that have no magnetic order. Its competing phases and elements may have used one too. Put on one zero, their energies agreed within 0.13 meV per atom in nine of ten, but about one magnetic run in fifty ended in another state."}, "notes": ["The moments are spins alone, and a site's is that within a sphere whose radius is about 0.4 of its atom's shortest bond.", "The polarisation is averaged over about 0.1 eV.", "Moments that are too large can reverse the polarisation's sign, as they do in iron.", "In our tests r²SCAN made most magnetic metals' net moments too large, a few by over half. A weak moment can be several times too large, and even a large one may not be real."], "caution": "Some of these results are doubtful; see the notes after them.", "structure": {"origin_choice": 2, "cell": {"a": 3.942, "c": 8.415}, "sites": [["La", "2c", 0.25, 0.25, 0.3481], ["Co", "2a", 0.75, 0.25, 0], ["P", "2c", 0.25, 0.25, 0.8775], ["O", "2b", 0.75, 0.25, 0.5]], "relaxed_in": "r²SCAN", "starting_structure": "a calculated one from the Materials Project"}, "values": {"magnetic_order": "ferromagnetic", "kind_of_order_is_decided_in_this_method": false, "net_moment_μB_per_formula_unit": 0.58, "magnetisation_T": 0.1, "site_moments_μB": {"Co": 0.63}, "spin_polarisation_at_fermi_level_percent": 35, "list_of_orders": [{"order": "parallel spins", "energy_meV_per_magnetic_atom": 0}, {"order": "spins opposed in none of the Co–Co pairs at 2.79 Å and all at 8.41 Å", "energy_meV_per_magnetic_atom": 0.1}, {"order": "spins opposed in 1/4 of the Co–Co pairs at 2.79 Å and all at 8.41 Å (0.8 μB on Co)", "energy_meV_per_magnetic_atom": 34}, {"order": "spins opposed in 1/4 of the Co–Co pairs at 2.79 Å and none at 8.41 Å (0.8 μB on Co)", "energy_meV_per_magnetic_atom": 34}, {"order": "spins opposed in all of the Co–Co pairs at 2.79 Å and none at 8.41 Å (0.4 μB on Co)", "energy_meV_per_magnetic_atom": 106}]}, "measured": ["The measured magnetic order is ferromagnetic, at 2 K, by SQUID magnetometry, on a powder (Sugawara et al., arXiv:0909.5641, 2009).", "The measured net moment is 0.33 μB per formula unit, at 2 K, from Arrott plots of the magnetisation, on a powder (Sugawara et al., arXiv:0909.5641, 2009).", "A real order can be non-collinear, or repeat over a longer distance than any of the few arrangements that are calculated.", "A measured moment includes the orbital part, which a calculation without spin–orbit coupling leaves out.", "Measured: net moment 0.0825 μB/atom (at 2 K, from Arrott plots of the magnetisation, on a powder).", "Measured: ordered moment 0.295 μB (powder, for Co, dc magnetisation in the ferromagnetic phase).", "Measured: saturation moment per atom 0.075 μB (1111-type tetragonal, powder, 5 K, SQUID dc magnetization).", "Measured: saturation moment per atom 0.0825 μB (tetragonal ZrCuSiAs type (1111), powder, 2 K, SQUID magnetometry).", "Measured: saturation moment per atom 0.07375 μB (layered RMXO-type oxide, powder, dc magnetization)."], "ground_state": {"method": "r²SCAN", "program": "dft", "energy_above_hull_meV_per_atom": 0}, "notes_on_the_results": {"notes": ["By their coarse meshes of k-points, the list's energies can be several meV off.", "The magnetic order is undecided, since the lowest states are too close to rank with confidence. One of them has opposed spins and no net moment, and the values are for another.", "This is the lowest state found from 12 collinear starts. The list's distances and energies, per Co, are from rougher runs with fewer k-points, on the structure relaxed from parallel spins. With the full k-points, and relaxed only where that promised a gain, the best other state lies within 0.1 meV per Co of it. The list leaves out further states, from +57 up."]}}